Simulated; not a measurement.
{"formula": "NiScON", "space_group": "P4/mmm", "property": "phonon spectrum", "method": {"name": "harmonic phonons by finite displacements in r²SCAN", "program": "The DFT code for the forces and phonopy 4.13 for the dynamical matrices, with our own scripts for the force constants, their interpolation and the sums", "known_error": "In our tests of r²SCAN on magnetic insulators, mostly with a U, the highest optical frequency at Γ, without any longitudinal shift, was typically 1% from the measured one and at worst 35% (17 crystals), and the entropy, which lacks the spins' part, up to 22% too low (4). Those tests had phonopy's usual interpolation, and not this one, which hasn't been tested against measurement. It's least sure for the softest sound waves, which it can make too stiff or too soft, and so for the displacements, above all in layers, chains or molecules."}, "notes": ["The force constants are from frozen waves at 9 distinct wavevectors, on a superlattice that is at least 8 Å across.", "Its magnetic state has less symmetry than its space group, as has any distortion that comes with it, which can split modes, and where it makes two kinds of one named point, the softer is listed.", "The LO–TO splitting is from Born charges and ε∞ found by perturbation theory with PBEsol+U, on the crystal as relaxed in PBEsol+U, with a U of 6.2 eV on Ni, so the longitudinal modes and the highest frequency are less sure than the rest.", "The optical frequencies at Γ are without the shift of the longitudinal modes.", "On a superlattice under 10 Å across the displacements may be off by 5% or more, since it has few of the long waves on which they rest.", "The sums over the modes are given whether or not the crystal survives to each temperature, and leave out anharmonicity, thermal expansion and the spins' part.", "An instability between the calculated wavevectors could be missed, as could a weak one to a uniform strain.", "The Debye temperature is that of a Debye spectrum with the same mean frequency, and can lie far from the usual one, which rests on the sound waves.", "The remaining notes are on the crystal's structure and ground state.", "r²SCAN can choose the wrong magnetic order, or give one to a crystal that really has none."], "caution": "The crystal's structure or ground state is in some doubt; see the notes after the results.", "structure": {"cell": {"a": 3.103, "c": 4.241}, "sites": [["Ni", "1a", 0, 0, 0], ["Sc", "1d", 0.5, 0.5, 0.5], ["O", "1c", 0.5, 0.5, 0], ["N", "1b", 0, 0, 0.5]], "relaxed_in": "r²SCAN", "starting_structure": "a calculated one from the Open Quantum Materials Database"}, "values": {"has_imaginary_modes": false, "highest_frequency_cm-1": 682, "optical_frequencies_at_gamma_cm-1": [163, 166, 268, 273, 281, 411, 411, 442, 557], "highest_longitudinal_frequency_at_gamma_cm-1": 657, "frequencies_at_zone_boundary_cm-1": {"Z": [130, 133, 141, 141, 232, 274, 282, 315, 398, 398, 554, 612], "X": [137, 190, 200, 207, 217, 272, 345, 465, 466, 496, 513, 665], "R": [151, 168, 199, 220, 251, 271, 351, 432, 488, 524, 526, 682], "M": [168, 174, 179, 181, 289, 291, 336, 337, 448, 524, 528, 528], "A": [172, 177, 228, 300, 317, 318, 332, 332, 459, 517, 517, 585]}, "dispersion_cm-1": {"(ζ, 0, 0)": {"ζ = 0": [0, 0, 0, 163, 166, 268, 273, 333, 411, 442, 557, 631], "ζ = 1/8*": [60, 62, 105, 168, 203, 264, 269, 350, 426, 448, 553, 637], "ζ = 1/4*": [104, 118, 168, 179, 251, 266, 282, 390, 458, 459, 540, 651], "ζ = 3/8*": [128, 166, 187, 204, 231, 269, 332, 441, 463, 486, 522, 662], "ζ = 1/2": [137, 190, 200, 207, 217, 272, 345, 465, 466, 496, 513, 665]}, "(ζ, ζ, 0)": {"ζ = 0": [0, 0, 0, 163, 166, 268, 276, 330, 411, 442, 557, 631], "ζ = 1/8*": [84, 89, 128, 189, 220, 260, 280, 354, 442, 453, 550, 638], "ζ = 1/4*": [141, 143, 175, 237, 241, 295, 297, 371, 465, 493, 538, 631], "ζ = 3/8*": [164, 173, 179, 202, 279, 307, 324, 353, 456, 521, 529, 571], "ζ = 1/2": [168, 174, 179, 181, 289, 291, 336, 337, 448, 524, 528, 528]}, "(0, 0, ζ)": {"ζ = 0": [0, 0, 0, 163, 166, 270, 273, 281, 411, 411, 542, 657], "ζ = 1/8*": [45, 45, 88, 162, 164, 272, 277, 280, 410, 410, 542, 653], "ζ = 1/4*": [85, 85, 158, 160, 163, 271, 280, 294, 407, 407, 543, 640], "ζ = 3/8*": [114, 115, 150, 152, 213, 273, 281, 310, 401, 402, 549, 622], "ζ = 1/2": [130, 133, 141, 141, 232, 274, 282, 315, 398, 398, 554, 612]}}, "density_of_states": {"bin_width_cm-1": 40, "percent_of_modes": [0, 0, 2, 9, 13, 8, 12, 12, 6, 3, 3, 6, 9, 9, 1, 3, 4, 0]}, "mean_frequency_cm-1": 339, "mean_frequency_by_element_cm-1": {"Ni": 186, "Sc": 288, "O": 378, "N": 501}, "debye_temperature_of_the_mean_frequency_K": 649, "widest_gap_cm-1": 0, "zero_point_energy_meV_per_atom": 63.0, "vibrational_free_energy_meV_per_atom": {"50 K": 63, "100 K": 62, "200 K": 54, "298 K": 39, "600 K": -45, "1000 K": -212}, "vibrational_entropy_J_per_K_mol_atoms": {"50 K": 0.5, "100 K": 3.4, "200 K": 11.4, "298 K": 18.5, "600 K": 33.8, "1000 K": 46.0}, "isochoric_heat_capacity_J_per_K_mol_atoms": {"50 K": 1.7, "100 K": 7.4, "200 K": 15.7, "298 K": 19.7, "600 K": 23.4, "1000 K": 24.4}, "isochoric_specific_heat_at_298_K_J_per_g_K": 0.589, "mean_on_site_force_constant_N_per_m": {"Ni": 134, "Sc": 246, "O": 152, "N": 217}, "rms_displacement_along_one_axis_at_298_K_Å": {"Ni": 0.069, "Sc": 0.057, "O": 0.075, "N": 0.062}, "rms_displacement_along_one_axis_at_0_K_Å": {"Ni": 0.041, "Sc": 0.039, "O": 0.056, "N": 0.051}, "rms_displacement_by_axis_at_298_K_Å": {"Ni": {"c": 0.059, "perpendicular to c": 0.074}, "Sc": {"c": 0.06, "perpendicular to c": 0.056}, "O": {"c": 0.057, "perpendicular to c": 0.082}, "N": {"c": 0.067, "perpendicular to c": 0.06}}}, "ground_state": {"method": "r²SCAN", "program": "dft", "energy_above_hull_meV_per_atom": 252, "magnetic_order": "antiferromagnetic"}, "notes_on_the_results": {"notes": ["For the interpolation, each force constant, apart from the dipoles' part, which is summed by Ewald's method, is shared among its pair's periodic images, with weights that fall as the seventh power of their distance, and the shares are then adjusted to meet Born and Huang's conditions of rotational invariance and zero stress. That leaves the modes at the superlattice's own wavevectors as they were calculated.", "The zone's boundary is listed only where a wave doubles the cell. The softest mode there has 99% of its kinetic energy on Ni, and moves the atoms mostly perpendicular to c. Ni moves furthest.", "The spectrum has no gap wider than 6 cm⁻¹.", "The forces are those of its calculated antiferromagnetic order at 0 K.", "The dispersion's lines are in the reciprocal axes of the conventional cell, and run from Γ up to the wave that doubles the primitive cell. A point with * is interpolated, which is least sure for the lowest branches, and can make a real mode imaginary, or an imaginary one real. At ζ = 0 the longitudinal modes have their shift for that direction. On a superlattice under 10 Å across, a low mode with * can be off by half or more, as one was in our test of HfVGe. The moments make some equivalent directions unlike. Each line is only one of those, and its indices don't say which.", "The remaining notes are on the crystal's structure and ground state.", "Without a U, the gap in r²SCAN of a compound with moments on an open d shell can be several times too narrow."]}, "run_times": {"this_property": ["r²SCAN single point (8 atoms, 600 k-points, spin-polarised): 29 s on 4 vCPUs (AMD EPYC).", "r²SCAN single point, 31 runs (spin-polarised): from 18 s (8 atoms, 600 k-points) to 2.7 min (32 atoms, 150 k-points) on 16 vCPUs, summing to 26 min.", "PBEsol+U single point, 2 runs (8 atoms, spin-polarised): 8 s (120 k-points) and 13 s (432 k-points) on 4 vCPUs (AMD EPYC).", "PBEsol+U relaxation (8 atoms, 240 k-points, spin-polarised, 5 steps): 17 s on 4 vCPUs (AMD EPYC).", "PBEsol+U single point with band energies (8 atoms, 432 k-points, bands at 247 k-points, spin-polarised): 11 s on 16 vCPUs (AMD EPYC).", "PBEsol+U single point with band energies (8 atoms, 432 k-points, bands at 4 k-points, spin-polarised): 12 s on 4 vCPUs (AMD EPYC).", "PBEsol+U DFPT permittivity and Born charges with their ground state (8 atoms, 250 k-points, 3,456-point k-mesh for the field's response in a reduced basis, 5,880-point k-mesh for the sum of the electric susceptibility, spin-polarised): 5.9 min on 32 vCPUs (AMD EPYC).", "phonopy, phonon spectrum and thermal properties from given force constants (4 atoms): 2 s on 4 vCPUs (AMD EPYC).", "phonopy, phonon spectrum and thermal properties from given force constants (4 atoms): 4 s on 1 vCPU (Intel Xeon).", "phonopy, phonon density of states from given force constants (4 atoms): 2 s on 1 vCPU (Intel Xeon).", "phonopy, phonon dispersion from given force constants (4 atoms): 1 s on 1 vCPU (Intel Xeon).", "Together these used 10 vCPU-hours."]}}